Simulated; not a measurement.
{"formula": "Ba3Cu2Zn2As4", "space_group": "P-3m1", "property": "relaxed structure and formation energy", "method": {"name": "r²SCAN+rVV10", "program": "dft", "known_error": "On compounds with a large volume per atom in our tests, it missed measured formation enthalpies by 0.06 eV per atom and volumes by 1.7% on average. Its competing phases and elements may have used one too. Put on one zero, their energies agreed within 0.13 meV per atom in nine of ten, but about one magnetic run in fifty ended in another state."}, "notes": ["A learned potential took the relaxation's first steps, and DFT finished it. No distortion of lower symmetry was looked for, except any that an order of spins or orbitals brings, so the crystal may be unstable against one.", "The hull is built from a list of measured and predicted phases of these elements, in the same method. Most of those were relaxed by a learned potential and then loosely by DFT, which in a few left the potential's cell as it was.", "In our tests the cohesive energies of 22 transition metals missed by 0.4 eV per atom on average, and a compound carries its elements' errors in proportion.", "A label such as Ba1 counts that element's sites, in the structure's order.", "The formation energy is relative to bcc Ba, fcc Cu, hcp Zn and grey As.", "Our list of phases has no other structure of this formula, so none was compared."], "caution": "Some of these results are doubtful; see the notes after them.", "structure": {"cell": {"a": 4.295, "c": 16.722}, "sites": [["Ba", "1a", 0, 0, 0], ["Ba", "2c", 0, 0, 0.2753], ["Cu", "2d", "1/3", "2/3", 0.1381], ["Zn", "2d", "1/3", "2/3", 0.5566], ["As", "2d", "1/3", "2/3", 0.4027], ["As", "2d", "1/3", "2/3", 0.8624]], "relaxed_in": "r²SCAN+rVV10", "before_relaxation": {"source": "a calculated one from the Alexandria database", "space_group": "P-3m1", "cell": {"a": 4.367, "c": 16.919}, "sites": [["Ba", "1a", 0, 0, 0], ["Ba", "2c", 0, 0, 0.2761], ["Cu", "2d", "1/3", "2/3", 0.1384], ["Zn", "2d", "1/3", "2/3", 0.5571], ["As", "2d", "1/3", "2/3", 0.4026], ["As", "2d", "1/3", "2/3", 0.8625]]}}, "values": {"formation_energy_eV_per_atom": -0.861, "energy_above_hull_meV_per_atom": 21, "cohesive_energy_eV_per_atom": 3.64, "band_gap_eV": 0.0, "states_at_fermi_level_per_eV_per_atom": 0.03, "unenhanced_sommerfeld_coefficient_mJ_per_K2_per_mol_of_atoms": 0.06, "density_g_per_cm3": 6.03, "volume_Å3_per_atom": 24.28, "magnetic_order": "none", "dimensions_of_bonding": 3, "is_polar": false, "nearest_neighbours_Å": {"Cu–As": 2.48, "Zn–As": 2.57, "Ba–As": 3.27}, "neighbours": {"Ba1": "6 As at 3.38 Å and 6 Cu at 3.39 Å [BaAs₆ octahedron, angles 79 to 101°]", "Ba2": "6 As (3 at 3.27 and 3 at 3.38 Å) and 3 Cu at 3.38 Å [BaAs₆ octahedron, angles 79 to 100°]", "Cu": "3 As at 2.48 Å [CuAs₃ trigonal plane]", "Zn": "4 As at 2.57 Å and 3 Zn at 3.12 Å [ZnAs₄ tetrahedron, angles 105 to 113°]", "As1": "4 Zn at 2.57 Å and 3 Ba at 3.27 Å", "As2": "3 Cu at 2.48 Å and 6 Ba at 3.38 Å"}, "shortest_distances_of_other_pairs_Å": {"Ba–Zn": 3.75}, "lowest_mixture_of_other_formulas": [{"formula": "BaCuAs", "space_group": "P6_3/mmc", "share_of_atoms": 0.545, "formation_energy_eV_per_atom": -0.912, "structure_is_from": "the Materials Project"}, {"formula": "BaZn2As2", "space_group": "Pnma", "share_of_atoms": 0.455, "formation_energy_eV_per_atom": -0.846, "structure_is_from": "the Materials Project"}], "energy_above_that_mixture_meV_per_atom": 21}, "notes_on_the_results": {"notes": ["The states at the Fermi level are averaged over about 0.1 eV. Its bands overlap so little that this average may be what gives it most of them, so they and the Sommerfeld coefficient are only rough.", "Through its 6 As, Ba1 shares faces with 2 Ba, edges with 6 Ba and 6 Cu, and corners with 12 Ba (Ba–As–Ba 137°) and 6 Cu. Through its 6 As, Ba2 shares a face with 1 Ba, edges with 6 Ba, 3 Cu and 3 Zn, and corners with 6 Ba (Ba–As–Ba 137°), 3 Cu and 6 Zn. Through its 3 As, Cu shares edges with 6 Ba, and corners with 6 Ba and 6 Cu (Cu–As–Cu 120°). Through its 4 As, Zn shares edges with 3 Ba and 3 Zn, and corners with 6 Ba and 6 Zn (Zn–As–Zn 113°).", "No lower state came from starting with parallel spins.", "It has no gap, as the valence and conduction bands overlap, by at least 0.03 eV.", "Its bands, in r²SCAN+rVV10, touch or overlap only slightly, and that functional can close a real gap."]}, "run_times": {"relaxation_and_ground_state": ["The learned potential PET-MAD, first guess at the structure, which DFT may not use (11 atoms): 16 s on 4 vCPUs (AMD EPYC).", "r²SCAN+rVV10 single point, 2 runs (11 atoms): 11 s (144 k-points, light settings) and 14 s (36 k-points, spin-polarised) on 4 vCPUs (AMD EPYC).", "r²SCAN+rVV10 single point, 3 runs (11 atoms): from 7 s (144 k-points, spin-polarised, light settings) to 13 s (441 k-points) on 16 vCPUs (AMD EPYC), summing to 31 s.", "r²SCAN+rVV10 relaxation (11 atoms, 225 k-points, 6 steps): 14 s on 16 vCPUs (AMD EPYC).", "r²SCAN+rVV10 single point with band energies, 2 runs (11 atoms, 225 k-points): 15 s (bands at 111 k-points) and 29 s (bands at 308 k-points) on 16 vCPUs (AMD EPYC).", "r²SCAN+rVV10 single point with band energies (11 atoms, 225 k-points, bands at 8 k-points): 15 s on 4 vCPUs (AMD EPYC).", "Together these used 27 vCPU-minutes."]}}